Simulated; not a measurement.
{"material": "amorphous Sm₀.₆Y₀.₄O₁.₅ on GaN", "family": "amorphous insulators on GaN and silicon carbide", "design": {"channel": "GaN", "host": "Sm", "guest": "Y", "share": 0.4, "nitrogen": 0}, "what": "one cell of amorphous Sm₀.₆Y₀.₄O₁.₅", "formula": "Sm24Y16O60", "method": "Quenched from the melt with the learned potential PET-MAD, which also gave the vibrations, and relaxed with its cell in r²SCAN (our DFT code). The gap with vibrations is from one snapshot, so its difference from the gap at rest is noisy. A gap is at Γ. It passes over one filled level for every 20 anions, and up to as many empty ones that are spread over fewer than ten atoms. The optical permittivity is from r²SCAN in VASP.", "check_against_measurements": {"summary": "Barriers for holes were compared with 18 photoemission values from three groups, mostly of simple oxides on GaN. A change of insulator within one group's values was 0.63 eV off, against 1.03 eV for predicting no change, but among the metal oxides alone it was hardly better than predicting no change. Barriers for electrons failed the same check (1.6 eV off, no better than no change), and oxynitrides, the interface's own dipole and the other properties are unchecked.", "properties": {"barrier for holes": {"bar": "missed, with an error in a change of 0.63 eV, where 0.5 was allowed and predicting no change gives 1.03", "least_change_taken_as_resolved": "0.65 eV"}}, "failed": {"barrier for electrons": "an error in a change of 1.63 eV, against a bar of 0.50 and 1.60 for predicting no change"}}, "caveats": ["The learned potential treated Sm as Y. DFT has Sm with its 4f shell in the core, so the edges leave out any 4f levels.", "The hybrid's gaps of these glasses can miss those of real films by about 2 eV either way. Silica's is 9.9 eV against a measured 8.9 (Afanas'ev and Stesmans, 2000), and MgO's barriers on GaN are 2.3 eV for holes and 0.1 for electrons, against a measured 1.2 and 2.8 (Supardan and colleagues, 2019)."], "caution": "Some of these results are doubtful; see the notes after them.", "quench_ps": 13.8, "partly_crystallised": false, "density_g_cm3": 6.245, "optical_permittivity_zz": 3.933, "gap_ev": {"r2scan": 3.788, "hse06": 4.777, "dielectric_dependent_pbe0": 5.548, "dielectric_dependent_pbe0_with_vibrations": 5.047}, "cations": {"Sm": {"anions_around": 6.042, "median_bond_angstrom": 2.355}, "Y": {"anions_around": 6.0, "median_bond_angstrom": 2.271}}, "largest_force_left_ev_angstrom": 0.021, "structure_from_learned_potential": {"lattice_angstrom": [[11.588, 0.0, 0.0], [0.0, 11.588, 0.0], [0.0, 0.0, 11.588]], "sites_fractional": [["O", 0.543, 0.8996, 0.084], ["Y", 0.3288, 0.931, 0.5465], ["O", 0.0528, 0.323, 0.066], ["O", 0.3169, 0.3775, 0.9321], ["Sm", 0.8874, 0.9814, 0.4403], ["Y", 0.8015, 0.1349, 0.6611], ["O", 0.8616, 0.2153, 0.8333], ["Sm", 0.1008, 0.1997, 0.5194], ["O", 0.9619, 0.6417, 0.4671], ["O", 0.4133, 0.6809, 0.1204], ["Sm", 0.7521, 0.8933, 0.8745], ["O", 0.3088, 0.8114, 0.4009], ["Y", 0.8954, 0.6987, 0.6326], ["O", 0.3017, 0.5588, 0.7253], ["O", 0.6763, 0.0573, 0.7856], ["Sm", 0.4241, 0.469, 0.0954], ["Sm", 0.0039, 0.7124, 0.9236], ["Sm", 0.3226, 0.1687, 0.3123], ["O", 0.6037, 0.4765, 0.168], ["Sm", 0.7884, 0.095, 0.1456], ["O", 0.7886, 0.8425, 0.5648], ["O", 0.7314, 0.3081, 0.6711], ["Y", 0.576, 0.33, 0.2982], ["Sm", 0.432, 0.4493, 0.8018], ["O", 0.3758, 0.8478, 0.878], ["O", 0.7427, 0.4242, 0.8901], ["O", 0.7041, 0.727, 0.9874], ["O", 0.9701, 0.1075, 0.115], ["O", 0.9799, 0.07, 0.6142], ["Y", 0.2207, 0.6927, 0.1142], ["Y", 0.4907, 0.9954, 0.7929], ["O", 0.749, 0.1002, 0.493], ["Sm", 0.5131, 0.743, 0.9625], ["O", 0.799, 0.9423, 0.0434], ["O", 0.3954, 0.0873, 0.9468], ["O", 0.1407, 0.088, 0.871], ["O", 0.5852, 0.6293, 0.5199], ["O", 0.243, 0.4957, 0.138], ["O", 0.7094, 0.4403, 0.4031], ["Y", 0.2873, 0.2106, 0.8347], ["Sm", 0.65, 0.451, 0.5786], ["Sm", 0.6014, 0.8056, 0.5948], ["Sm", 0.2563, 0.9606, 0.9713], ["O", 0.4314, 0.2804, 0.1792], ["O", 0.4244, 0.5142, 0.3503], ["O", 0.7689, 0.9661, 0.2881], ["Y", 0.73, 0.5447, 0.0327], ["O", 0.6473, 0.1709, 0.249], ["Sm", 0.6098, 0.6035, 0.3251], ["Y", 0.6667, 0.2506, 0.8599], ["O", 0.2066, 0.5604, 0.5032], ["O", 0.9975, 0.4431, 0.2931], ["O", 0.6602, 0.1638, 0.0197], ["O", 0.0706, 0.3557, 0.8277], ["O", 0.481, 0.2573, 0.7816], ["O", 0.0326, 0.8835, 0.3622], ["O", 0.4675, 0.4278, 0.612], ["Sm", 0.1444, 0.4619, 0.6661], ["Sm", 0.9604, 0.6189, 0.2092], ["O", 0.9863, 0.1421, 0.377], ["O", 0.5966, 0.8275, 0.7871], ["O", 0.14, 0.6491, 0.2789], ["Sm", 0.0541, 0.2486, 0.2348], ["O", 0.5836, 0.7898, 0.3151], ["O", 0.515, 0.5481, 0.9376], ["Y", 0.711, 0.8265, 0.1676], ["O", 0.0302, 0.7755, 0.1055], ["Sm", 0.1317, 0.7418, 0.4407], ["Y", 0.6043, 0.0503, 0.3929], ["O", 0.1381, 0.8496, 0.8746], ["Y", 0.4066, 0.2248, 0.5944], ["O", 0.7729, 0.6484, 0.2177], ["O", 0.5174, 0.9711, 0.5552], ["O", 0.3435, 0.0649, 0.7059], ["Y", 0.2232, 0.4818, 0.3278], ["O", 0.4466, 0.0273, 0.2728], ["O", 0.2429, 0.2941, 0.6586], ["Sm", 0.8854, 0.4102, 0.7643], ["O", 0.9987, 0.3628, 0.5793], ["Y", 0.0748, 0.9532, 0.1974], ["O", 0.1897, 0.3003, 0.367], ["O", 0.9329, 0.5632, 0.0281], ["O", 0.913, 0.8352, 0.7921], ["O", 0.1809, 0.6368, 0.9387], ["O", 0.8077, 0.536, 0.6324], ["Sm", 0.418, 0.8435, 0.243], ["Sm", 0.2603, 0.7376, 0.7711], ["Y", 0.0051, 0.1978, 0.9444], ["Sm", 0.141, 0.4527, 0.9756], ["O", 0.2693, 0.106, 0.4861], ["Sm", 0.3933, 0.594, 0.5386], ["O", 0.3997, 0.7651, 0.6335], ["O", 0.2499, 0.8799, 0.1383], ["O", 0.4929, 0.2201, 0.4298], ["O", 0.1584, 0.8395, 0.6257], ["Y", 0.903, 0.4633, 0.4514], ["Sm", 0.0606, 0.9531, 0.7409], ["O", 0.0129, 0.591, 0.753], ["Sm", 0.5059, 0.1083, 0.1038], ["O", 0.1891, 0.1088, 0.1976]]}, "structure_after_r2scan": {"lattice_angstrom": [[11.729, 0.188, 0.21], [0.188, 11.349, -0.272], [0.21, -0.272, 11.982]], "sites_fractional": [["O", 0.5913, 0.901, 0.0471], ["Y", 0.3299, 0.9387, 0.5624], ["O", 0.9964, 0.3439, 0.0696], ["O", 0.2972, 0.3829, 0.9229], ["Sm", 0.884, 0.9719, 0.4338], ["Y", 0.7812, 0.108, 0.6477], ["O", 0.8701, 0.0987, 0.82], ["Sm", 0.0939, 0.1968, 0.5046], ["O", 0.9575, 0.6576, 0.4858], ["O", 0.4185, 0.6752, 0.1187], ["Sm", 0.743, 0.9417, 0.882], ["O", 0.328, 0.7833, 0.4408], ["Y", 0.8831, 0.7118, 0.6522], ["O", 0.2931, 0.5825, 0.705], ["O", 0.6365, 0.0648, 0.7642], ["Sm", 0.4282, 0.463, 0.0889], ["Sm", 0.9814, 0.7529, 0.9504], ["Sm", 0.3298, 0.1688, 0.3072], ["O", 0.6177, 0.4608, 0.1675], ["Sm", 0.8034, 0.0711, 0.1356], ["O", 0.7884, 0.8739, 0.5803], ["O", 0.7354, 0.2982, 0.6904], ["Y", 0.5788, 0.3228, 0.2921], ["Sm", 0.4098, 0.4554, 0.7912], ["O", 0.3643, 0.8476, 0.9146], ["O", 0.7918, 0.3685, 0.9179], ["O", 0.7104, 0.6701, 0.0109], ["O", 0.9846, 0.1032, 0.1018], ["O", 0.9702, 0.0709, 0.5897], ["Y", 0.2279, 0.7004, 0.104], ["Y", 0.4671, 0.9705, 0.8053], ["O", 0.739, 0.1096, 0.4774], ["Sm", 0.5327, 0.7253, 0.9568], ["O", 0.8371, 0.8961, 0.0392], ["O", 0.3882, 0.0945, 0.9443], ["O", 0.1283, 0.119, 0.8775], ["O", 0.5828, 0.6315, 0.5186], ["O", 0.2365, 0.495, 0.1314], ["O", 0.7188, 0.4292, 0.4002], ["Y", 0.2797, 0.2144, 0.8289], ["Sm", 0.6497, 0.4351, 0.5737], ["Sm", 0.6027, 0.8141, 0.6018], ["Sm", 0.2332, 0.9949, 0.0003], ["O", 0.4387, 0.2773, 0.1779], ["O", 0.4256, 0.5123, 0.3442], ["O", 0.7739, 0.9502, 0.2776], ["Y", 0.7801, 0.509, 0.066], ["O", 0.649, 0.1589, 0.2291], ["Sm", 0.6167, 0.5976, 0.3243], ["Y", 0.6507, 0.2449, 0.8529], ["O", 0.2, 0.555, 0.4955], ["O", 0.0145, 0.4672, 0.3024], ["O", 0.6824, 0.1258, 0.9928], ["O", 0.0465, 0.3564, 0.8274], ["O", 0.4798, 0.2691, 0.775], ["O", 0.0232, 0.8542, 0.3509], ["O", 0.4631, 0.4233, 0.5983], ["Sm", 0.139, 0.4729, 0.6603], ["Sm", 0.9792, 0.6614, 0.2392], ["O", 0.0061, 0.1161, 0.3485], ["O", 0.611, 0.8211, 0.7986], ["O", 0.1743, 0.669, 0.2837], ["Sm", 0.0574, 0.2578, 0.2191], ["O", 0.5877, 0.7884, 0.296], ["O", 0.5125, 0.5244, 0.9257], ["Y", 0.717, 0.8038, 0.1553], ["O", 0.0503, 0.7987, 0.1204], ["Sm", 0.1332, 0.7457, 0.4625], ["Y", 0.6053, 0.0385, 0.3745], ["O", 0.1186, 0.8808, 0.8901], ["Y", 0.4115, 0.2234, 0.5915], ["O", 0.7874, 0.6372, 0.2341], ["O", 0.5149, 0.9626, 0.5189], ["O", 0.3516, 0.072, 0.7044], ["Y", 0.2249, 0.4867, 0.3189], ["O", 0.4539, 0.0118, 0.2575], ["O", 0.25, 0.3042, 0.6646], ["Sm", 0.8804, 0.424, 0.7551], ["O", 0.9915, 0.3721, 0.5699], ["Y", 0.0816, 0.9641, 0.2168], ["O", 0.1856, 0.3013, 0.3591], ["O", 0.9552, 0.5871, 0.0542], ["O", 0.9009, 0.8426, 0.7956], ["O", 0.1713, 0.6493, 0.9364], ["O", 0.7899, 0.5489, 0.6341], ["Sm", 0.4034, 0.8219, 0.2681], ["Sm", 0.2482, 0.7607, 0.7891], ["Y", 0.9679, 0.2172, 0.9366], ["Sm", 0.1154, 0.4651, 0.9804], ["O", 0.2716, 0.1056, 0.4825], ["Sm", 0.3889, 0.5999, 0.5292], ["O", 0.4109, 0.8169, 0.6782], ["O", 0.2553, 0.8867, 0.161], ["O", 0.4936, 0.2168, 0.4207], ["O", 0.1582, 0.8562, 0.635], ["Y", 0.9051, 0.4795, 0.4493], ["Sm", 0.033, 0.9826, 0.7548], ["O", 0.9945, 0.5947, 0.7511], ["Sm", 0.5163, 0.0907, 0.0923], ["O", 0.2028, 0.12, 0.172]]}, "notes_on_the_results": {"known_limit": "Against 12 measured cases on GaN and SiC, ten of this method's conduction edges were within about 0.8 eV, as often high as low. MgO's was about 3 eV too low, and that of an oxide of Al and Ti 1.5 eV too high. So a change in the barrier for electrons between insulators was no better than predicting none. Where our DFT code holds a lanthanide's 4f shell in the core, it uses pslibrary's PAW files with an added f projector. That projector was set by agreement with VASP, so a repeat in VASP isn't wholly independent. "}, "run_times": ["r²SCAN and HSE06 on the channel's crystal in our DFT code (4 atoms): 11 s on 16 vCPUs (Intel Xeon).", "melt, quench and vibrations of the glass with PET-MAD, 6 runs (100 atoms): 1,349 to 2,291 s each on 4 vCPUs (AMD EPYC).", "r²SCAN relaxation of the glass in our DFT code, 6 runs (100 atoms): 119 to 836 s each on 16 vCPUs (AMD EPYC, Intel Xeon).", "levels of the glass in our DFT code, once with HSE06 and twice with dielectric-dependent PBE0, 6 runs (100 atoms): 245 to 994 s each on 16 vCPUs (AMD EPYC, Intel Xeon).", "melt and quench of the insulator on the channel with PET-MAD, 10 runs (277 atoms): 1,003 to 1,555 s each on 16 vCPUs (AMD EPYC).", "r²SCAN relaxation of the stack in our DFT code, 10 runs (367 atoms): 505 to 1,179 s each on 16 vCPUs (AMD EPYC, Intel Xeon)."]}